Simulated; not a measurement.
{"formula": "Ba2CuMgNi2F14", "space_group": "P-1", "property": "magnetic ground state among collinear orders", "method": {"name": "r²SCAN+U (U = 2.4 eV on Ni)", "program": "dft", "known_error": "On oxides and halides with a U in our tests, it told rightly whether a magnet has a net moment or is an antiferromagnet in 158 of 184, missed measured ordered moments by 0.3 μB on average, and gave an order to 10 of 11 that really have none. Its competing phases and elements may have used any of our builds. Put on one zero, their energies agreed within 0.13 meV per atom in nine of ten, but about one magnetic run in fifty ended in another state."}, "notes": ["The moments are spins alone, and a site's is that within a sphere whose radius is about 0.4 of its atom's shortest bond.", "A label such as Cu1 counts that element's sites, in the structure's order.", "The polarisation is averaged over about 0.1 eV."], "caution": "Some of these results are doubtful; see the notes after them.", "structure": {"cell": {"a": 5.262, "b": 7.169, "c": 14.373, "alpha": 87.04, "beta": 85.7, "gamma": 69.29}, "sites": [["Ba", "2i", 0.2785, 0.3989, 0.3865], ["Ba", "2i", 0.349, 0.3868, 0.871], ["Cu", "1a", 0, 0, 0], ["Cu", "1b", 0, 0, 0.5], ["Mg", "2i", 0.0098, 0.0253, 0.741], ["Ni", "2i", 0.3478, 0.2356, 0.1199], ["Ni", "2i", 0.3752, 0.2163, 0.6276], ["F", "2i", 0.0287, 0.2372, 0.1984], ["F", "2i", 0.0512, 0.0987, 0.3776], ["F", "2i", 0.0739, 0.221, 0.5453], ["F", "2i", 0.0661, 0.8907, 0.1222], ["F", "2i", 0.0944, 0.302, 0.7319], ["F", "2i", 0.1906, 0.4821, 0.0724], ["F", "2i", 0.228, 0.1487, 0.015], ["F", "2i", 0.2878, 0.4913, 0.5817], ["F", "2i", 0.3207, 0.7756, 0.9604], ["F", "2i", 0.3487, 0.7621, 0.2895], ["F", "2i", 0.3745, 0.9544, 0.6714], ["F", "2i", 0.3763, 0.8496, 0.4869], ["F", "2i", 0.4802, 0.0076, 0.8398], ["F", "2i", 0.4679, 0.3498, 0.2112]], "relaxed_in": "r²SCAN+U (U = 2.4 eV on Ni)", "starting_structure": "a calculated one from the Alexandria database"}, "values": {"magnetic_order": "ferrimagnetic", "kind_of_order_is_decided_in_this_method": false, "net_moment_μB_per_formula_unit": 1.0, "magnetisation_T": 0.046, "site_moments_μB": {"Cu1": -1.16, "Cu2": -1.18, "Ni1": 0.9, "Ni2": 1.66, "F1": 0.05, "F2": -0.12, "F3": -0.08, "F4": -0.12, "F6": -0.04, "F7": -0.08, "F9": -0.07, "F12": -0.09, "F13": -0.05}, "spin_polarisation_at_fermi_level_percent": 100, "whole_band_gap_of_the_insulating_spin_eV": 2.34, "list_of_orders": [{"order": "the ground state's order (spins opposed in all of the Cu1–Ni1 pairs at 3.45 Å, all of the Cu2–Ni2 pairs at 3.49 Å, none of the Ni1–Ni2 pairs at 4.68 Å, all of the Cu1–Ni1 pairs at 5.39 Å and all of the Cu2–Ni1 pairs at 5.99 Å)", "energy_meV_per_magnetic_atom": -29}, {"order": "spins opposed in all of the Cu1–Ni1 pairs at 3.45 Å, all of the Cu2–Ni2 pairs at 3.49 Å, none of the Ni1–Ni2 pairs at 4.68 Å, none of the Cu1–Ni1 pairs at 5.39 Å and all of the Cu2–Ni1 pairs at 5.99 Å", "energy_meV_per_magnetic_atom": -29}, {"order": "spins opposed in all of the Cu1–Ni1 pairs at 3.45 Å, all of the Cu2–Ni2 pairs at 3.49 Å, all of the Ni1–Ni2 pairs at 4.68 Å, all of the Cu1–Ni1 pairs at 5.39 Å and none of the Cu2–Ni1 pairs at 5.99 Å", "energy_meV_per_magnetic_atom": -28}, {"order": "parallel spins", "energy_meV_per_magnetic_atom": 0}]}, "ground_state": {"method": "r²SCAN+U", "program": "dft", "energy_above_hull_meV_per_atom": 38}, "notes_on_the_results": {"notes": ["By their coarse meshes of k-points, the list's energies can be several meV off.", "The magnetic order is undecided, since the lowest states are too close to rank with confidence. One of them has opposed spins and no net moment, and the values are for another. Spins are opposed in all of the Cu1–Ni1 pairs at 3.48 Å and in all of the Cu2–Ni2 pairs at 3.52 Å.", "This is the lowest state found from 45 collinear starts. The list's distances and energies, per Cu or Ni atom, are from rougher runs with fewer k-points, on the structure relaxed from parallel spins. With the two compared states relaxed and with the full k-points, this state lies 35 meV per Cu or Ni atom below parallel spins. The list leaves out further states, from −28 up.", "The electrons with a U may settle in several states, and this is the lowest that a search found in this cell. A run that starts from free atoms' orbitals, with high parallel spins, ends instead in another metallic state. That lies 14 meV per atom above the lowest state that a search of the orbitals finds, with both on a starting guess that a learned potential had relaxed and DFT hadn't.", "The ground state's Fermi level lies about 1.2 eV below a gap of about 0.9 eV, with 6 holes between them for every 40 atoms. It is a half-metal, with its gap in the minority spin.", "The crystal comes out as a metal with its U, which suits insulators: a U favours moments, and an order of charges or orbitals that would open a gap can be missed."]}}